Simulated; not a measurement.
{"formula": "C10H14N8O4S2", "space_group": "P2_1/c", "property": "doping limits", "method": {"name": "r²SCAN+rVV10 supercells of the charged native defects, at one k-point, corrected for their size, and set against HSE06's band edges", "program": "VASP 6.6.1, with our DFT code for the band edges and the permittivity, and pydefect 0.10.1 for the correction", "known_error": "Where two crystals' limits differed by 0.75 eV or more, the one with the lower value had reached the higher measured carrier density in 26 of 26 p-type pairs, mostly against three oxides, and 36 of 47 n-type ones, and in wide gaps the limits can be too hopeful by 0.7 eV or more."}, "notes": ["A limit is the Fermi level at which the first of these native defects costs nothing, and says nothing of whether a dopant dissolves or is shallow.", "The remaining notes are on the crystal's structure and ground state.", "In a crystal of molecules, the gap in r²SCAN+rVV10 was typically 35 to 45% narrower than by G₀W₀ in our tests."], "caution": "Some of these results are doubtful; see the notes after them.", "structure": {"cell": {"a": 6.108, "b": 11.164, "c": 10.744, "beta": 93.08}, "sites": [["C", "4e", 0.0303, 0.2206, 0.4942], ["C", "4e", 0.2488, 0.5987, 0.0081], ["C", "4e", 0.3207, 0.0551, 0.1563], ["C", "4e", 0.3888, 0.1596, 0.0785], ["C", "4e", 0.4537, 0.5379, 0.0511], ["H", "4e", 0.0957, 0.7135, 0.2518], ["H", "4e", 0.1479, 0.0076, 0.2939], ["H", "4e", 0.2748, 0.6925, 0.6913], ["H", "4e", 0.3835, 0.2433, 0.1304], ["H", "4e", 0.4209, 0.0169, 0.6326], ["H", "4e", 0.429, 0.1065, 0.4163], ["H", "4e", 0.4495, 0.6417, 0.4546], ["O", "4e", 0.1641, 0.0787, 0.2316], ["O", "4e", 0.4067, 0.5434, 0.6483], ["N", "4e", 0.0445, 0.1614, 0.5999], ["N", "4e", 0.1339, 0.5847, 0.9023], ["N", "4e", 0.151, 0.6839, 0.0765], ["N", "4e", 0.2246, 0.7201, 0.1957], ["S", "4e", 0.2074, 0.1726, 0.9388]], "relaxed_in": "r²SCAN+rVV10", "starting_structure": "a measured one from the Crystallography Open Database"}, "values": {"host_band_gap_eV": 4.99, "p_type_limit_above_valence_band_eV": null, "n_type_limit_below_conduction_band_eV": 2.86, "growth_for_these_limits": "the only one that competing phases leave"}, "ground_state": {"method": "r²SCAN+rVV10", "program": "our DFT code", "energy_above_hull_meV_per_atom": 243, "magnetic_order": "none"}, "notes_on_the_results": {"notes": ["The limits are from vacancies of C, H, O, N and S; interstitial C, H, O, N and S; the antisites C on H, C on O, C on N, C on S, H on C, H on O, H on N, H on S, O on C, O on H, O on N, O on S, N on C, N on H, N on O, N on S, S on C, S on H, S on O and S on N. Of the sites of C, H and N, only three each were calculated. Net charges are in brackets, with any spin. The elements' usual charges are no guide here, so each is taken with its electrons paired at growing charges of both signs, up to one that is too great for it, and beyond 4 only as far as its ions' full charges lead. Unpaired electrons are tried where one of those states has a level for them. A listed state needn't be the defect's stable one anywhere in the gap, and at a high charge may include carriers that the host traps beside it. A defect that rebuilds its bonds in a way that wasn't calculated may cost less, which would make a limit too hopeful. The supercell has 152 atoms, and its images lie 12.1 Å apart. There, at one mean-value k-point, away from Γ, VASP relaxed 612 defect structures with PBEsol, and then, with r²SCAN+rVV10, each defect's best at each charge that it held. A relaxation stops, often at its first step in the second functional, once it is predicted to gain under 4 meV more in the first or 8 meV in the second, and that gain is counted. One that runs out of steps may have up to 50 meV left. The size correction (after Kumagai and Oba) uses a static permittivity of 3.3 to 4.2 by axis.", "Aligned by the mean electrostatic potential, HSE06's valence-band top lies 0.48 eV below r²SCAN+rVV10's, and its conduction-band bottom 0.51 eV above r²SCAN+rVV10's, whose gap is 4.00 eV with the supercell's settings. The chemical potentials are bounded by the crystal's competing phases, calculated in our DFT code with r²SCAN+rVV10 at 0 K, and by H₂, N₂ and O₂ at 1000 K and 1 bar, with free energies from CODATA and the NIST-JANAF tables. Any lower form of its own formula is ignored. These energies put the crystal 241 meV per atom above its competing phases of other formulas, so it is taken as level with them, which narrows the chemical potentials' range or fixes them. No growth is in equilibrium with so unstable a crystal. Its own atoms' chemical potentials are on average 0.24 eV higher than those that are used, and one element's may be many times that, which could shift a limit either way.", "p-type limit: not settled, since the atoms didn't settle around one form of the N vacancy (+), one form of interstitial H (+), one form of H on C (+), one form of S on C (2+) and one form of S on N (+), which might pin first. The structures that did settle put it at 1.24 eV or more, counted from the valence-band top into the gap. With the Fermi level at that value, N on C (+) costs nothing. This is with chemical potentials, counted from the elements at 0 K, of 0.00 eV for C, −0.56 eV for H, −2.32 eV for O, −0.02 eV for N and 0.00 eV for S, in equilibrium with elemental C, elemental S, solid C₃H₆N₆, solid (NH₄)₂SO₄ from the Materials Project and solid NH₄CH₂O₂N from the Materials Project. By these energies the crystal can't form from H₂, N₂ and O₂ at 1000 K and 1 bar (−0.71 eV for H, −1.03 eV for N and −1.10 eV for O).", "In that growth, with the Fermi level at the valence-band top, the formation energies, in the order in which the donors would pin it, are −1.24 eV for N on C (+), −1.12 eV for interstitial H (+), −0.95 eV for S on N (+), −0.53 eV for C on N (+), −0.36 eV for H on O (+), −0.01 eV for O on H (+), 0.00 eV for S on H (+), 0.10 eV for H on C (+), 0.70 eV for S on C (2+), 0.48 eV for O on N (+), 0.49 eV for the H vacancy (+), 0.61 eV for N on S (+), 0.63 eV for interstitial S (+, spin 1/2), 1.99 eV for interstitial S (2+), 1.24 eV for the N vacancy (+), 1.29 eV for interstitial N (+), 1.50 eV for S on C (+, spin 1/2), 1.69 eV for C on H (+) and 2.91 eV for N on O (+). Where a defect costs more at a greater charge, by these energies it never takes that charge with the Fermi level in the gap. For the O vacancy (2+), interstitial C (2+), interstitial O (2+), interstitial N (3+), a lower form of interstitial S (2+), C on H (3+), C on O (2+), C on S (2+), H on N (2+), H on S (+), O on C (2+), a lower form of O on N (+), N on H (2+), a lower form of N on O (+) and S on O (2+) there is only a rough estimate from PBEsol, by which each would pin the Fermi level later. N on C (+) has 2 H at 1.03 to 1.08 Å, where C had 2 H at 1.09 Å, and lies 0.4 Å off the site.", "n-type limit: 2.86 eV, counted from the conduction-band bottom into the gap. With the Fermi level there, N on C (−) costs nothing. This is in the same growth.", "In that growth, with the Fermi level at the conduction-band bottom, the formation energies, in the order in which the acceptors would pin it, are −2.86 eV for N on C (−), −2.51 eV for C on N (−), −1.77 eV for S on N (−), −1.74 eV for N on S (−), −1.44 eV for N on O (−), −1.39 eV for O on H (−), −1.28 eV for S on H (−), −1.18 eV for the H vacancy (−), −1.14 eV for H on C (−), −1.09 eV for O on N (−), −1.54 eV for O on H (2−, spin 1/2), −1.43 eV for S on N (2−, spin 1/2), −0.54 eV for C on H (−), −1.07 eV for S on O (2−), −0.47 eV for H on S (−), −0.85 eV for N on H (2−), −0.75 eV for interstitial S (2−), −0.32 eV for S on O (−, spin 1/2), −0.64 eV for H on N (2−), −0.77 eV for the O vacancy (3−, spin 1/2), −0.40 eV for S on C (2−), −0.20 eV for interstitial H (−), −0.18 eV for H on O (−), −0.14 eV for N on H (−, spin 1/2), −0.13 eV for the S vacancy (2−), −0.10 eV for C on O (2−), 0.11 eV for the N vacancy (−), 0.40 eV for S on C (−, spin 1/2), 0.44 eV for interstitial S (−, spin 1/2), 0.44 eV for interstitial N (−), 0.98 eV for C on S (2−), 1.07 eV for interstitial C (2−), 0.91 eV for interstitial C (−, spin 1/2), 0.98 eV for C on S (−, spin 1/2) and 1.97 eV for C on O (−, spin 1/2). Where a defect costs more at a greater charge, by these energies it never takes that charge with the Fermi level in the gap. For the C vacancy (2−), the O vacancy (2−), a lower form of the N vacancy (−), the N vacancy (3−), the S vacancy (−), a lower form of interstitial C (2−), interstitial H (3−), interstitial O (2−), C on H (3−), a lower form of C on O (2−), C on O (4−), H on C (3−), H on O (3−), a lower form of H on N (2−), H on N (−), O on C (2−), O on C (4−), O on C (6−), O on H (3−), a lower form of O on N (−), O on N (3−), N on C (3−), N on C (5−), N on C (7−), N on O (3−), a lower form of S on C (2−), S on H (3−), S on O (4−) and a lower form of S on N (−) there is only a rough estimate from PBEsol, by which each would pin the Fermi level later. N on C (−) has 2 H at 1.02 Å, where C had 2 H at 1.09 Å, and lies 0.6 Å off the site, and one H atom has moved 0.7 Å towards the defect's site.", "HSE06 often falls short in a gap this wide. DD-RSH-CAM, a hybrid whose exact exchange follows the crystal's screening in r²SCAN, puts the band edges 7.0 eV apart, by our DFT code and without spin–orbit coupling. In oxides that is often 0.5 eV or more too wide. With its edges in place of HSE06's, the same defects would give an n-type limit of 3.86 eV. In our tests on four oxides and nitrides, published n-type limits lay within about 0.2 eV of DD-RSH-CAM's, and three p-type ones between the two hybrids'.", "The C vacancy (2+), the C vacancy (+), the H vacancy (3+), the H vacancy (2+), the O vacancy (4+), the O vacancy (3+), the N vacancy (3+), the N vacancy (2+), the S vacancy (2+), the S vacancy (+), interstitial C (4+), interstitial C (3+), interstitial H (3+), interstitial H (2+), interstitial O (4+), interstitial O (3+), interstitial S (4+), interstitial S (3+), C on O (4+), C on O (3+), C on N (3+), C on N (2+), C on S (4+), C on S (3+), H on C (3+), H on C (2+), H on O (3+), H on O (2+), H on N (4+), H on N (3+), H on S (3+), H on S (2+), O on C (4+), O on C (3+), O on H (3+), O on H (2+), O on N (3+), O on N (2+), O on S (2+), O on S (+), N on C (3+), N on C (2+), N on H (4+), N on H (3+), N on O (3+), N on O (2+), N on S (3+), N on S (2+), S on C (4+), S on C (3+), S on H (3+), S on H (2+), S on O (4+), S on O (3+), S on N (3+) and S on N (2+) are left out, since each doesn't hold that charge here, and takes electrons from the valence band or from distant atoms. The C vacancy (4−), the C vacancy (3−), the H vacancy (3−), the H vacancy (2−), the O vacancy (4−), the N vacancy (2−), the S vacancy (4−), the S vacancy (3−), interstitial C (4−), interstitial C (3−), interstitial O (4−), interstitial O (3−), interstitial N (3−), interstitial N (2−), interstitial S (4−), interstitial S (3−), C on N (3−), C on N (2−), C on S (4−), C on S (3−), H on N (4−), H on N (3−), H on S (3−), H on S (2−), O on S (2−), O on S (−), N on H (4−), N on H (3−), N on S (3−), N on S (2−), S on C (4−), S on C (3−) and S on N (3−) are left out, since each doesn't hold that charge here, and gives electrons to the conduction band or to distant atoms. Whether a defect holds a charge was tested only in PBEsol or r²SCAN, so a state that is left out might be held with the Fermi level between r²SCAN's band edge and HSE06's. One of the runs for each of O on C (2−) and O on H (3−) gave no usable energy, so a cheaper form may have been missed. A hole or an electron in a wide orbital that is made of a band's own states is taken to move with that band's edge from r²SCAN to HSE06. The formation energies above include that change, which is 0.97 eV for interstitial S (2+) and 0.97 eV for N on O (+).", "The remaining notes are on the crystal's structure and ground state.", "Its volume ends 6% smaller than in the measured structure from which it began. The calculation leaves out thermal and zero-point expansion."]}, "run_times": {"this_property": ["Our DFT code, r²SCAN single point, 2 runs (76 atoms): 15 s (16 k-points) and 33 s (54 k-points) on 16 vCPUs (Intel Xeon).", "Our DFT code, r²SCAN single point with band energies, 4 runs (76 atoms): from 27 s (16 k-points, bands at 26 k-points) to 85 s (16 k-points, bands at 64 k-points) on 16 vCPUs (Intel Xeon), summing to 3.3 min.", "Our DFT code, HSE06 single point with band energies (76 atoms, 12 k-points, bands at 2 k-points): 3.6 min on 32 vCPUs (Intel Xeon).", "Our DFT code, r²SCAN DFPT Γ-point phonons, permittivity and Born charges with their ground state (76 atoms, 16 k-points, further k-points of its own for the field's response): 3.4 min on 16 vCPUs (AMD EPYC).", "pydefect, finite-size charge corrections, 698 runs: 2 to 5 s each on 4 vCPUs, summing to 25 min.", "Our DFT code, r²SCAN DFPT permittivity and Born charges with their ground state (76 atoms, 16 k-points, further k-points of its own for the field's response): 68 s on 16 vCPUs (Intel Xeon).", "Our DFT code, RPA@r²SCAN dielectric matrix at one q-point with its ground state (76 atoms, 2 k-points, 3,052 empty bands, 100 eV screening cutoff): 2.9 min on 16 vCPUs (AMD EPYC).", "Our DFT code, DD-RSH-CAM single point (76 atoms, 12 k-points): 3.4 min on 32 vCPUs (Intel Xeon).", "Our DFT code, DD-RSH-CAM's screened stand-in single point with band energies (76 atoms, 12 k-points, bands at 2 k-points): 4.9 min on 32 vCPUs (Intel Xeon).", "Its runs, timed or not, include those on the perfect crystal, and any on an element, but not those behind its hull of competing phases."]}}